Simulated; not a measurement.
{"formula": "Ir5Sn7", "space_group": "I4mm", "property": "surface energy and work function", "of": {"face": "(1 1 0)", "terminations": ["IrSn3, with 2 Ir at 1.48 Å beneath it as cut", "2 Ir, with Sn at 1.12 Å beneath it as cut"]}, "method": {"name": "r²SCAN on a slab", "program": "dft", "known_error": "In our r²SCAN tests, work functions were 0.2 eV too low on average and up to 0.7 (37 faces of 16 crystals), and five elements' mean surface energies within 21% of measurement; compounds' are untested."}, "notes": ["The surface stress is rough: in our test on one face of a metal, it went from 0.8 to 1.9 N/m with the mesh and the thickness.", "The cut breaks 17.7 Ir–Sn (2.61 to 2.84 Å), 10.1 Ir–Ir (2.97 to 2.98 Å) and 5.1 Sn–Sn (3.12 Å) bonds per nm², for the two new faces together.", "The slab's two sides differ, so its energy and stress are their means, and any pair of numbers is in the order of the terminations.", "The slab is bare and stoichiometric. A learned potential (PET-OMat) chose its cut and starting positions, from which r²SCAN relaxed it, with its middle held. A reconstruction may have been missed, and no other thickness was tried.", "The values leave out spin–orbit coupling."], "values": {"mean_surface_energy_J_per_m2": 1.48, "work_function_eV": [4.21, 4.76], "mean_tensile_surface_stress_averaged_over_directions_N_per_m": 0.2, "outer_atoms_move_out_from_slab_middle_A": [{"Sn": -0.04, "Ir": -0.15}, {"Ir": -0.25}]}, "structure": {"cell": {"a": 8.577, "c": 6.503}, "sites": [["Ir", "2a", 0, 0, 0], ["Ir", "8d", 0.2448, 0, 0.3243], ["Sn", "2a", 0, 0, 0.5998], ["Sn", "4b", 0, 0.5, 0.085], ["Sn", "8c", 0.2149, 0.2149, 0.9937]], "relaxed_in": "r²SCAN", "starting_structure": "a calculated one from the Materials Project", "slab": {"atoms": 24, "thickness_A": 12.1, "surface_cell": {"a": 6.5, "b": 6.88, "gamma": 61.8}}}, "ground_state": {"method": "r²SCAN", "program": "dft", "energy_above_hull_meV_per_atom": 3, "magnetic_order": "none"}, "notes_on_the_results": {"notes": ["Another cut of this face gives 1.32 J/m²."]}, "run_times": {"this_property": ["The learned potential PET-OMat, first guess at the structure, which DFT may not use (12 atoms): 7 s on 4 vCPUs (Intel Xeon).", "The learned potential PET-OMat, screening and relaxations of candidate slabs, 3 runs (at most 112 atoms): from 40 s (1 face) to 2.8 min (12 faces) on 16 vCPUs, summing to 4.4 min.", "r²SCAN relaxation in a fixed cell, 6 runs (cell with vacuum): from 3.7 min (24 atoms, 36 k-points, 5 steps) to 78 min (96 atoms, 12 k-points, 9 steps) on 16 vCPUs (AMD EPYC), summing to 3.0 h.", "r²SCAN single point, 11 runs: from 26 s (12 atoms, 891 k-points) to 12 min (24 atoms, 480 k-points) on 16 vCPUs, summing to 36 min.", "r²SCAN single point (96 atoms, 24 k-points, cell with vacuum): 13 min on 32 vCPUs (AMD EPYC).", "Together these used 65 vCPU-hours.", "These runs were for 6 cuts of its faces together."]}}